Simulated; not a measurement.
{"formula": "Ti6RhBi2", "space_group": "P-62m", "property": "altermagnetism and spin splitting", "method": {"name": "r²SCAN", "program": "dft", "known_error": "Its classing of a given order agreed with a second analysis for all 137 antiferromagnets in our tests, so it is as sure as the calculated order and structure."}, "notes": ["The values leave out spin–orbit coupling."], "caution": "The crystal's structure or ground state is in some doubt; see the notes after the results.", "values": {"is_altermagnet": false, "largest_spin_moment_within_a_sphere_μB": 0.72}, "structure": {"cell": {"a": 7.482, "c": 3.506}, "sites": [["Ti", "3f", 0.3869, 0, 0], ["Ti", "3g", 0.7577, 0, 0.5], ["Rh", "1a", 0, 0, 0], ["Bi", "2d", "1/3", "2/3", 0.5]], "relaxed_in": "r²SCAN", "starting_structure": "a calculated one from the Open Quantum Materials Database"}, "ground_state": {"method": "r²SCAN", "program": "dft", "energy_above_hull_meV_per_atom": 83, "magnetic_order": "antiferromagnetic"}, "notes_on_the_results": {"notes": ["In the calculated order, spins are opposed in all of the Ti1–Ti1 pairs at 3.51 Å and in 2/3 at 4.02 Å. An element's sites are numbered as they come in the structure. The real crystal's pattern can be another.", "It isn't an altermagnet, since a translation takes one spin's atoms to the other's, which makes the two spins' bands the same at every k-point. None of the orders that were searched is one.", "The remaining notes are on the crystal's structure and ground state.", "Only some starts reach its moments, and DFT often gives such a metal moments that the real one lacks, so this one's may not be real.", "In its magnetic order, a distortion shifts atoms by up to 0.02 Å, which is averaged out in the structure that is given."]}}